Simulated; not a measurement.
{"formula": "La2MgZnSe5", "space_group": "Cmc2_1", "property": "piezoelectric response", "method": {"name": "r²SCAN, from the Berry phases and stresses of strained cells, the Born charges and the vibrations at Γ, at 0 K", "program": "dft", "known_error": "In our tests of r²SCAN on three crystals like wurtzite, d₃₃ was 2 to 20% from the measured one, and a soft crystal's coefficients, or those whose electrons' and atoms' parts largely cancel, can be much further off."}, "notes": ["The coefficients are the independent ones of one domain, in Voigt's notation, with x along a and y in the plane of a and b. e is for a held strain, and d for a free crystal. Both change sign in the inverted crystal.", "The remaining notes are on the crystal's structure and ground state.", "The gap in r²SCAN is typically 20 to 30% too narrow, by our tests."], "caution": "Some of these results are doubtful; see the notes after them.", "structure": {"cell": {"a": 4.119, "b": 17.619, "c": 12.137}, "sites": [["La", "4a", 0, 0.1149, 0], ["La", "4a", 0, 0.1319, 0.3837], ["Mg", "4a", 0, 0.2036, 0.6749], ["Zn", "4a", 0, 0.4423, 0.2339], ["Se", "4a", 0, 0.0483, 0.63], ["Se", "4a", 0, 0.2882, 0.0246], ["Se", "4a", 0, 0.3115, 0.33], ["Se", "4a", 0, 0.3544, 0.6871], ["Se", "4a", 0, 0.4969, 0.9118]], "relaxed_in": "r²SCAN", "starting_structure": "a calculated one from the Alexandria database"}, "values": {"largest_longitudinal_e_C_per_m2": 0.25, "largest_longitudinal_d_pC_per_N": 3.1, "largest_shear_d_pC_per_N": 4.4, "size_of_hydrostatic_d_pC_per_N": 2.8, "largest_longitudinal_g_mV_m_per_N": 17.6, "largest_thickness_coupling_k2_percent": 0.4, "largest_shear_thickness_coupling_k2_percent": 0.3, "largest_clamped_film_e31f_C_per_m2": 0.32, "largest_harvesting_figure_GPa": 0.56, "e_C_per_m2": {"e15": 0.03, "e24": 0.12, "e31": 0.08, "e32": 0.35, "e33": 0.09}, "d_pC_per_N": {"d15": 0.7, "d24": 4.4, "d31": -0.4, "d32": 3.9, "d33": -0.6}, "elastic_constants_GPa": {"C11": 128, "C12": 41.2, "C13": 43.3, "C22": 103, "C23": 43.9, "C33": 101, "C44": 28.5, "C55": 39.9, "C66": 33.6}}, "ground_state": {"method": "r²SCAN", "program": "dft", "energy_above_hull_meV_per_atom": 17, "magnetic_order": "none"}, "notes_on_the_results": {"notes": ["The longitudinal e is largest in size along (x, y, z) = (0.00, 0.78, 0.63), at +0.25 C/m². Of that, −0.16 comes from the electrons with the atoms held, and +0.41 from the atoms' shifts.", "A plate's most nearly longitudinal thickness vibration has a coupling k² of up to 0.4%, with the plate's normal along (x, y, z) = (0.00, 0.78, 0.63). Along it, the static permittivity with the cell held is 19.6, and the stiffness against stretching is 102 GPa. A shear thickness vibration's k² is up to 0.3%, with the normal along (x, y, z) = (0.00, 0.50, 0.87). Its motion is along (x, y, z) = (0.00, 0.86, −0.51), with an e of 0.13 C/m² in size and a stiffness at zero field of 28.9 GPa. The static permittivity along that normal is 19.9.", "In a film that its substrate holds in the plane, the transverse coefficient e₃₁,f, which is the charge on its faces for a stretch in the plane, is up to 0.32 C/m² in size, with the film's normal along c. With that normal, e₃₁,f is +0.32 C/m² for a stretch along (x, y, z) = (0.00, 1.00, 0.00), against +0.04 for one across that. Of the +0.32, −0.04 comes from the electrons with the atoms held, and +0.36 from the atoms' shifts, to which the vibration at 57 cm⁻¹ (53% Se, 29% Zn and 13% La, by kinetic energy) gives +0.30. The harvesting figure e₃₁,f²/ε is up to 0.56 GPa, with the normal along c, where the film's relative permittivity is 20.1.", "In size, the largest longitudinal d is 3.1 pC/N, along (x, y, z) = (0.00, 0.83, 0.56). The largest voltage coefficient g of a plate with electrodes on its faces, which is d over the free crystal's permittivity, both along its normal, is 17.6 mV m/N, along (x, y, z) = (0.00, 0.83, 0.55). The largest shear coefficient of any cut is 4.4 pC/N in size, with the field along (x, y, z) = (0.00, 0.50, 0.87), and the shear in a plane that contains the field. The hydrostatic coefficient, which is the polarisation that an equal pressure on all sides gives, is 2.8 pC/N in size. For a field along the polar axis, in whichever sense gives the larger result, the least of the three principal strain coefficients is −0.6 pC/N. That is no further from zero than its error of 0.8 pC/N, so its sign isn't settled."]}, "run_times": {"this_property": ["r²SCAN DFPT Γ-point phonons, permittivity and Born charges with their ground state (18 atoms, 40 k-points, further k-points of its own for the field's response): 5.0 min on 16 vCPUs (Intel Xeon).", "r²SCAN single point with Berry-phase polarisation, 7 runs (18 atoms, 192 k-points): 38 to 82 s each on 16 vCPUs (Intel Xeon), summing to 6.3 min.", "Together these used 3.0 vCPU-hours."]}}